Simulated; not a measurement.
{"formula": "Pd4Cu2Au5", "space_group": "C2/m", "property": "optical response and colour of a metal", "method": {"name": "r²SCAN", "program": "dft", "known_error": "In our tests on 21 metals, its reflectance near 633 nm missed the measured one by 4 percentage points in the median, but by 19 to 28 in copper, TiN and AuAl₂, and in an earlier test by 38 in VN."}, "notes": ["The spectrum is that of independent particles, without local fields or spin–orbit coupling. The free electrons' damping isn't calculated, but taken as 0.1 eV. The transitions between bands are smeared by 0.1 eV, and their lifetimes, which would smooth peaks and dips, are left out.", "A reflectance is a flat surface's at normal incidence, and the colour is that of its mirror reflection in daylight. They and ε are means over polarisations. The film is free-standing and has that mean ε, and the sunlight is AM1.5G. The sphere is far smaller than the wavelength, and a value for a range is a mean over photon energy.", "r²SCAN puts the filled d bands of Au too high, so any transitions from them begin too low, in a true metal by some tenths of an eV.", "The lowest plasmon is taken as the first energy at which ε₁ rises through zero with an ε₂ under 2, or under 5 if that zero is sharp."], "values": {"unscreened_plasma_energy_of_free_electrons_eV": 5.75, "least_unscreened_plasma_energy_over_polarisations_eV": 5.35, "polarisation_of_plasmon_and_onset": "in the direction in which the crystal conducts best", "lowest_plasmon_eV": null, "interband_onset_eV": null, "reflectance_percent": {"450 nm": 53, "550 nm": 58, "633 nm": 61, "650 nm": 62}, "permittivity_at_633_nm": {"ε1": -7.4, "ε2": 17}, "interband_ε2": {"0.5 eV": 39, "0.75 eV": 29, "1 eV": 29, "1.25 eV": 26, "1.5 eV": 22, "2 eV": 16, "3 eV": 11, "5 eV": 5.3}, "plasmonic_quality_−ε1/ε2_at_633_nm": 0.43, "colour_CIELAB": {"L*": 81, "a*": 1, "b*": 5, "C*": 5}, "sunlight_absorbed_by_an_opaque_piece_percent": 35, "daylight_through_a_10_nm_film_percent": 28, "width_of_hyperbolic_range_eV": 0.0, "absorption_of_a_small_sphere_in_water_um2_per_um3": {"400 to 700 nm": 20, "700 to 1350 nm": 5.1}, "mean_interband_ε2_from_800_to_2500_nm": 28}, "structure": {"cell": {"a": 19.094, "b": 2.784, "c": 6.626, "beta": 96.55}, "sites": [["Pd", "4i", 0.2258, 0, 0.8243], ["Pd", "4i", 0.4599, 0, 0.6478], ["Cu", "4i", 0.0852, 0, 0.685], ["Au", "2a", 0, 0, 0], ["Au", "4i", 0.3196, 0, 0.5306], ["Au", "4i", 0.3688, 0, 0.9618]], "relaxed_in": "r²SCAN", "starting_structure": "a calculated one from the Alexandria database"}, "ground_state": {"method": "r²SCAN", "program": "dft", "energy_above_hull_meV_per_atom": 98, "magnetic_order": "none"}, "notes_on_the_results": {"notes": ["The free electrons' plasma energy is 5.75 eV (6.4 along b, 5.5 at 29° from c and 5.4 at 22° from a). The plasmon is given for light polarised in the direction in which the crystal conducts best. That polarisation's ε₁ first rises through zero at 7.31 eV, but with an ε₂ of 3.0 that is too damped to count as a plasmon. With such a loss a zero counts only if its width is under a fifth of its energy, and this one's width is more than that energy. That polarisation has no plasmon up to 24 eV.", "For light polarised in the direction in which the crystal conducts best, the ε₂ of the transitions between bands is already over 1 at 0.3 eV, the lowest energy that is looked at, so no onset is given.", "At 633 nm, depending on the polarisation, the reflectance runs from 60 to 64%, a contrast of 4 points.", "The absorption of a small sphere of it in water has no strong, clear peak between 0.5 and 5 eV, but rises to 88 μm² per μm³ by 5 eV. The sphere's plasmon needs ε₁ near −3.5 and a small ε₂.", "From 6.37 eV to 7.30 eV, ε₁ is negative for one polarisation and positive for another. But to count as hyperbolic it has to be larger in size than ε₂ in both, and no such range is 0.05 eV wide. Within that stretch it comes nearest at 7.03 eV, where ε is −0.14 + 3.2i along b and 0.15 + 3.5i at 24° from c."]}, "run_times": {"this_property": ["r²SCAN single point with independent-particle optics (11 atoms, 400 k-points, 179 bands, k·p interpolation between the k-points): 2.5 min on 16 vCPUs (Intel Xeon)."]}}